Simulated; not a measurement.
{"formula": "AuGa2", "space_group": "Fm-3m", "property": "the elastic constants, and the bulk, shear and Young's moduli", "method": {"name": "small strains, starting from the crystal as relaxed in BLYP", "program": "our DFT code", "run_in": "BLYP", "as_run": ["Our DFT code strained the relaxed crystal, in BLYP."], "in_general": "The cell is strained slightly along each independent direction, its atoms are relaxed, and the elastic constants are read from the stresses, in the ground state's own method and magnetic order. The moduli are Hill's means for a dense polycrystal at 0 K. They say how a perfect crystal gives at first, and nothing of when it yields or breaks. Our DFT code, VASP or ABINIT gives the forces and stresses, and our own scripts fit the constants to them. Outside our DFT code they also relax the atoms, and they correct VASP's stress for its cutoff."}, "notes": ["Our DFT code strained the relaxed crystal, in BLYP."], "structure": {"cell": {"a": 6.428}, "sites": [["Au", "4a", 0, 0, 0], ["Ga", "8c", 0.25, 0.25, 0.25]], "relaxed_in": "BLYP", "starting_structure": "a measured one from the Crystallography Open Database"}, "values": {"bulk_modulus_in_GPa": 43, "shear_modulus_in_GPa": 14, "Young's_modulus_in_GPa": 37}, "notes_on_the_results": {"notes": ["Elastic constants in GPa (atoms relaxed under strains of about 2%): C₁₁ = 56.5, C₁₂ = 36.9, C₄₄ = 16.8.", "A polycrystal, by Hill's mean: bulk modulus 43.5 GPa, shear modulus 13.5 GPa, Young's modulus 36.8 GPa, Poisson's ratio 0.36."]}, "run_times": {"this_calculation": ["Our DFT code, BLYP relaxation in a fixed cell for the elastic constants, 2 runs (3 atoms, 16×16×16 k-mesh, 3 steps): 11 to 19 s each on 16 vCPUs."]}}